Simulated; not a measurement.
{"formula": "Li2GeSiSe4", "space_group": "Pmn2_1", "property": "effective masses", "method": {"name": "r²SCAN without spin–orbit coupling or phonons, as the bare bands' conductivity masses, averaged over each edge's carriers at 300 K", "program": "The DFT code and BoltzTraP2 26.3.1", "known_error": "In our tests against HSE06 with spin–orbit coupling, r²SCAN's mean masses were 8% off for the electrons of 12 semiconductors and 13% off for the holes of nine, which were mostly too light."}, "notes": ["A carrier's mass is the harmonic mean over directions.", "The distance to the next band is the least at one k-point, among the states within 0.1 eV of the edge.", "Spin–orbit coupling splits a degenerate valence top, and can make the holes' density-of-states mass lighter.", "Coordinates of k are in the reciprocal axes of the conventional cell.", "The remaining notes are on the crystal's structure and ground state.", "The gap in r²SCAN is typically 20 to 30% too narrow, by our tests."], "values": {"electron_mass_mₑ": 0.46, "electron_masses_by_direction_mₑ": {"along b": 0.29, "along a": 0.5, "along c": 0.87}, "electron_density_of_states_mass_mₑ": 0.59, "effective_density_of_conduction_states_at_300_K_per_cm3": 1.1e+19, "conduction_bottom_at": "zone-boundary point k = (0, 0.5, 0)", "distance_to_the_next_conduction_band_eV": 0.2, "hole_mass_mₑ": 0.39, "hole_masses_by_direction_mₑ": {"along a": 0.14, "along b": 1.4, "along c": 6.4}, "hole_density_of_states_mass_mₑ": 2.0, "effective_density_of_valence_states_at_300_K_per_cm3": 7.2e+19, "valence_top_at": "zone-boundary point k = (0.5, 0.5, 0.5)", "distance_to_the_next_valence_band_eV": 0.0}, "structure": {"cell": {"a": 9.238, "b": 6.711, "c": 6.146}, "sites": [["Li", "4b", 0.2482, 0.1851, 0], ["Ge", "2a", 0, 0.707, 0.01], ["Si", "2a", 0, 0.3413, 0.4832], ["Se", "2a", 0, 0.343, 0.1063], ["Se", "2a", 0, 0.6684, 0.5948], ["Se", "4b", 0.2079, 0.1912, 0.5854]], "relaxed_in": "r²SCAN", "starting_structure": "a calculated one from the Alexandria database"}, "ground_state": {"method": "r²SCAN", "program": "dft", "energy_above_hull_meV_per_atom": 33, "magnetic_order": "none"}, "notes_on_the_results": {"notes": ["Two bands meet at the valence top, to within 5 meV."]}, "run_times": {"this_property": ["r²SCAN single point with band energies, 6 runs (16 atoms, 24 k-points): from 19 s (bands at 36 k-points) to 73 s (bands at 320 k-points) on 16 vCPUs (Intel Xeon), summing to 4.4 min.", "BoltzTraP2, band interpolation and Boltzmann transport (16 atoms, 4 bands, 690 irreducible k-points): 13 s on 4 vCPUs (AMD EPYC).", "Together these used 71 vCPU-minutes."]}}